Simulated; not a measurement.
{"material": "amorphous SiO₂/largely crystalline HfO₂ with an oxide layer of Be, at 10.9×10¹⁴ cations/cm²", "family": "thinner and thicker dipole layers between amorphous silica and largely crystalline hafnia", "design": {"dopant": "Be", "codopant": null, "share": 50, "cations": 12}, "added_cations_1e14_per_cm2": {"Be": 10.88}, "method": "Learned potentials made this structure. NEP89 quenched the two films, and PET-MAD relaxed them, and then, with every mass set to 25 u, melted the middle of the stack at 5000 K, held it at 3200 K for 4.5 ps, cooled it to 1400 K in 9 ps and then to 100 K, and relaxed it. r²SCAN at 500 eV (PAW, Γ point, dipole correction) then relaxed it for up to 12 steps, towards 0.12 eV/Å. Atoms tagged 0 stayed where the potentials put them, and those tagged 2 moved as one body. The undoped stacks' and crystalline oxides' values were calculated beforehand in the DFT code, with the same PAW files. A threshold shift is the vacuum step of a blank, which is the same stack with a layer of HfO₂, less this stack's. The blank's layer has as many cations as this one. What HSE06 adds to the blank is taken from a blank with eight. No cell was tested for whether bonds still join the silica to the hafnia.", "check_against_measurements": "At this dose the method failed its check. With La, Al and Y, mean shifts from the blank were 0.37 V off, where predicting no shift gives 0.29, though the three came out in the measured order. From the stack with no layer, which wasn't the check's zero, they were 0.20 V off. The measured values were interpolated or scaled from other doses, and the other elements and quantities are unchecked at this one. No measured shift was compared for Be.", "limits": "There is no silicon channel, gate metal or fixed charge, and the layer was put at the interface by hand. The potentials have no explicit long-range electrostatics. PET-MAD's energies favour large dipoles more than r²SCAN's do, so it probably exaggerates differences between layers. The slab's free faces can set its gap. The melt's height is fixed by an assumed volume for each oxide, which the added thickness mostly repeats.", "note": "This is one small glass. Its step scatters from glass to glass by 0.6 to 1.2 V, depending on the layer, so only the mean of many is a prediction. A state's shares are as the DFT code divides it among the atoms, and another division would give other shares.", "zero_of_the_shifts": "The blank only adds HfO₂ to HfO₂, which should shift nothing, yet its vacuum step lies 0.41 ± 0.05 V from that of the stack with no layer, for an unknown cause. So the zero of these shifts is unsure by about that much, and those from the blank were mostly more negative than the measured ones. This layer's mean shift is negative from the blank and positive from the stack with no layer, so the calculation doesn't show which way it moves a threshold.", "threshold_shift_of_all_cells_V": {"mean": -0.054, "standard_error": 0.084, "cells": 128, "mean_from_the_stack_with_no_layer": 0.356}, "r2SCAN": {"vacuum_step_hafnia_less_silica_eV": -1.018, "slab_gap_eV": 4.385, "highest_filled_state_shares": {"O": 0.94, "Si": 0.01, "Hf": 0.02, "Be": 0.03}, "lowest_empty_state_shares": {"O": 0.39, "Si": 0.0, "Hf": 0.61, "Be": 0.0}, "threshold_shift_V": -0.03, "largest_force_left_eV_per_angstrom": 0.111, "dopants": {"Be": {"effective_coordination_number": 3.18, "oxygen_bond_angstrom": 1.582, "share_of_its_oxygens_on_Si": 0.48, "share_of_its_oxygens_on_Hf": 0.56}}, "Si_O_Si_bridges": 40, "oxygens_on_one_Si": 17, "O_O_bonds": 0}, "structure_from_the_learned_potentials": {"cell_angstrom": [10.5, 10.5, 28.0], "elements": "O O Si O O Si O O O O Si Si O Si O O Si Si Si O Si O O O Si Si O O O O Si Si O O O O Si O O O O O Si O Si Si O Si O O O O Si O O O O O O O O Si O Si Si Si O O Si O O O O O Hf O O O O O O Hf Hf Hf Hf O Hf Hf O O O O O O O Hf O Hf O O O O O O Hf O Hf Hf O O Hf O Hf O O O O O Hf Hf Hf O O Hf O O O Hf O O O Hf Hf O O Hf O O O O Hf Hf O O O Be O Be Be O Be O O O O Be Be Be Be Be O O Be O Be Be O O", "tags": "100111001101111001110010100101000110100000010100001100010110011111110101211221212111122111112222212112211222112221221111111122221112212212112222111111111111111111111111", "positions_angstrom": [[0.329, 7.904, 12.918], [4.109, 6.675, 7.329], [1.584, 4.051, 7.853], [8.521, 9.514, 12.371], [6.778, 5.543, 11.375], [1.428, 4.266, 11.017], [2.352, 7.379, 5.576], [8.678, 5.124, 7.47], [3.915, 1.545, 10.298], [8.692, 3.43, 9.534], [1.629, 8.667, 6.297], [7.439, 4.815, 12.68], [1.294, 5.782, 11.644], [1.812, 9.121, 9.366], [6.478, 0.483, 11.372], [1.655, 8.47, 7.923], [7.398, 9.168, 8.386], [3.897, 7.492, 15.536], [8.005, 10.482, 11.152], [2.612, 3.394, 11.717], [3.836, 0.393, 6.154], [2.869, 3.189, 7.385], [9.622, 4.046, 17.38], [0.127, 3.354, 7.688], [10.236, 2.476, 17.64], [7.943, 5.652, 6.106], [7.91, 9.407, 5.286], [2.9, 7.898, 12.052], [6.96, 10.434, 7.465], [1.738, 0.266, 9.235], [5.672, 6.67, 7.749], [6.789, 10.482, 5.845], [5.194, 10.15, 5.604], [0.965, 8.238, 10.395], [4.481, 10.37, 13.016], [5.534, 3.272, 6.511], [1.413, 7.429, 11.779], [0.074, 8.82, 5.809], [6.182, 8.06, 8.445], [6.534, 6.389, 6.418], [7.602, 4.289, 5.233], [2.514, 9.981, 5.902], [3.943, 3.288, 6.155], [3.477, 9.289, 9.796], [9.007, 8.393, 6.011], [5.715, 0.815, 12.787], [3.984, 0.674, 7.76], [2.973, 6.073, 6.323], [8.116, 2.613, 7.136], [3.692, 1.853, 5.401], [0.091, 3.411, 11.29], [1.746, 4.368, 9.439], [9.042, 3.619, 7.984], [3.614, 4.779, 5.501], [7.008, 1.477, 5.2], [4.654, 6.785, 10.49], [8.846, 6.849, 5.459], [8.607, 5.77, 13.277], [8.082, 3.408, 12.111], [8.65, 8.45, 7.61], [5.913, 5.393, 8.717], [3.388, 0.457, 9.261], [9.021, 1.239, 11.008], [9.102, 2.866, 10.994], [4.074, 2.838, 11.304], [5.54, 5.474, 10.323], [8.949, 8.533, 14.516], [4.825, 4.035, 10.568], [7.038, 2.917, 5.97], [7.958, 9.593, 9.813], [1.665, 5.462, 7.075], [5.009, 2.361, 12.598], [0.462, 5.961, 22.793], [8.365, 3.068, 14.981], [2.69, 4.274, 18.624], [8.102, 7.702, 20.785], [5.382, 0.707, 20.98], [6.694, 9.471, 18.986], [8.146, 2.45, 22.739], [1.418, 9.63, 18.794], [0.457, 2.461, 22.798], [5.209, 9.469, 17.471], [2.407, 7.77, 18.738], [10.48, 5.98, 17.473], [2.059, 4.911, 14.889], [0.455, 9.464, 22.8], [6.854, 4.202, 22.366], [5.393, 5.804, 17.43], [3.961, 9.468, 19.124], [3.861, 0.719, 17.157], [3.969, 5.964, 19.061], [5.663, 2.718, 15.372], [8.102, 4.199, 20.781], [8.146, 9.447, 22.745], [5.381, 4.207, 20.976], [1.604, 7.712, 22.371], [0.132, 0.709, 20.982], [2.594, 0.774, 18.717], [2.852, 7.718, 20.784], [4.193, 4.1, 17.306], [3.613, 7.821, 17.144], [8.102, 0.698, 20.786], [5.381, 7.71, 20.978], [6.377, 4.445, 13.854], [5.234, 2.291, 17.24], [0.13, 7.711, 20.984], [4.266, 2.457, 21.265], [6.853, 7.702, 22.369], [6.731, 2.501, 18.679], [1.674, 4.783, 16.812], [1.602, 0.712, 22.374], [8.151, 5.946, 22.74], [9.517, 2.456, 21.268], [9.304, 2.5, 19.185], [5.705, 2.455, 22.793], [2.898, 9.463, 22.744], [0.916, 7.784, 17.24], [0.276, 2.253, 16.02], [7.931, 4.212, 18.646], [0.842, 8.512, 15.093], [7.77, 7.706, 18.684], [0.269, 4.204, 14.199], [1.422, 5.959, 18.984], [7.834, 0.67, 18.654], [2.853, 4.21, 20.78], [2.903, 5.962, 22.735], [2.9, 2.465, 22.742], [9.519, 5.956, 21.267], [3.847, 2.441, 19.149], [6.752, 5.868, 18.99], [9.261, 5.973, 19.144], [9.515, 9.458, 21.271], [6.851, 0.702, 22.371], [8.758, 7.184, 16.988], [5.709, 5.955, 22.79], [4.27, 5.958, 21.262], [6.21, 7.724, 17.297], [0.131, 4.206, 20.982], [6.868, 4.488, 16.83], [9.214, 1.159, 17.288], [1.607, 4.209, 22.369], [4.265, 9.459, 21.269], [5.704, 9.455, 22.797], [2.852, 0.716, 20.787], [3.542, 3.956, 14.285], [5.024, 3.503, 14.13], [6.944, 0.73, 13.86], [9.828, 5.436, 14.098], [3.702, 9.734, 14.133], [9.219, 0.65, 14.579], [9.337, 8.331, 13.002], [4.817, 6.2, 15.523], [1.277, 2.39, 18.387], [4.596, 8.908, 15.185], [0.195, 9.904, 16.388], [6.959, 3.761, 15.306], [8.951, 7.342, 15.499], [3.904, 7.981, 10.92], [10.036, 0.745, 15.904], [8.36, 10.036, 13.971], [2.449, 6.989, 14.897], [9.273, 9.347, 18.894], [8.06, 1.648, 14.502], [10.264, 6.433, 15.248], [0.123, 9.317, 17.873], [9.939, 3.13, 15.033], [6.443, 0.539, 17.078], [2.214, 9.625, 14.454]]}, "structure_after_r2SCAN": {"cell_angstrom": [10.5, 10.5, 28.0], "elements": "O O Si O O Si O O O O Si Si O Si O O Si Si Si O Si O O O Si Si O O O O Si Si O O O O Si O O O O O Si O Si Si O Si O O O O Si O O O O O O O O Si O Si Si Si O O Si O O O O O Hf O O O O O O Hf Hf Hf Hf O Hf Hf O O O O O O O Hf O Hf O O O O O O Hf O Hf Hf O O Hf O Hf O O O O O Hf Hf Hf O O Hf O O O Hf O O O Hf Hf O O Hf O O O O Hf Hf O O O Be O Be Be O Be O O O O Be Be Be Be Be O O Be O Be Be O O", "tags": "100111001101111001110010100101000110100000010100001100010110011111110101211221212111122111112222212112211222112221221111111122221112212212112222111111111111111111111111", "positions_angstrom": [[0.258, 7.907, 12.872], [4.109, 6.675, 7.329], [1.584, 4.051, 7.853], [8.474, 9.541, 12.336], [6.705, 5.597, 11.363], [1.393, 4.273, 11.007], [2.352, 7.379, 5.576], [8.678, 5.124, 7.47], [3.888, 1.551, 10.272], [8.665, 3.458, 9.524], [1.629, 8.667, 6.297], [7.36, 4.858, 12.658], [1.274, 5.786, 11.653], [1.793, 9.13, 9.36], [6.432, 0.5, 11.343], [1.655, 8.47, 7.923], [7.398, 9.168, 8.386], [3.793, 7.517, 15.464], [7.964, 10.518, 11.131], [2.568, 3.381, 11.684], [3.836, 0.393, 6.154], [2.869, 3.189, 7.385], [9.534, 4.07, 17.306], [0.127, 3.354, 7.688], [10.136, 2.498, 17.562], [7.943, 5.652, 6.106], [7.91, 9.407, 5.286], [2.859, 7.909, 12.048], [6.96, 10.434, 7.465], [1.714, 0.269, 9.218], [5.672, 6.67, 7.749], [6.789, 10.482, 5.845], [5.194, 10.15, 5.604], [0.943, 8.231, 10.372], [4.405, 10.384, 12.95], [5.534, 3.272, 6.511], [1.372, 7.438, 11.769], [0.074, 8.82, 5.809], [6.182, 8.06, 8.445], [6.534, 6.389, 6.418], [7.602, 4.289, 5.233], [2.514, 9.981, 5.902], [3.943, 3.288, 6.155], [3.456, 9.294, 9.79], [9.007, 8.393, 6.011], [5.65, 0.822, 12.753], [3.984, 0.674, 7.76], [2.973, 6.073, 6.323], [8.116, 2.613, 7.136], [3.692, 1.853, 5.401], [0.044, 3.442, 11.28], [1.725, 4.389, 9.434], [9.042, 3.619, 7.984], [3.614, 4.779, 5.501], [7.008, 1.477, 5.2], [4.568, 6.779, 10.433], [8.846, 6.849, 5.459], [8.52, 5.821, 13.259], [8.017, 3.462, 12.078], [8.65, 8.45, 7.61], [5.913, 5.393, 8.717], [3.364, 0.453, 9.25], [8.969, 1.283, 11.004], [9.054, 2.907, 10.989], [4.034, 2.842, 11.277], [5.482, 5.484, 10.304], [8.877, 8.569, 14.47], [4.783, 4.037, 10.539], [7.038, 2.917, 5.97], [7.955, 9.619, 9.8], [1.665, 5.462, 7.075], [4.964, 2.37, 12.566], [0.338, 5.985, 22.714], [8.279, 3.084, 14.915], [2.593, 4.3, 18.545], [7.979, 7.726, 20.706], [5.258, 0.731, 20.901], [6.576, 9.49, 18.912], [8.023, 2.474, 22.66], [1.298, 9.653, 18.746], [0.333, 2.485, 22.719], [5.103, 9.484, 17.404], [2.296, 7.792, 18.663], [10.382, 6.003, 17.41], [1.98, 4.951, 14.813], [0.331, 9.488, 22.721], [6.731, 4.226, 22.287], [5.298, 5.805, 17.354], [3.843, 9.488, 19.05], [3.752, 0.722, 17.081], [3.852, 5.997, 18.966], [5.574, 2.734, 15.316], [7.979, 4.224, 20.702], [8.023, 9.471, 22.666], [5.258, 4.231, 20.897], [1.481, 7.736, 22.292], [0.008, 0.733, 20.903], [2.483, 0.784, 18.641], [2.729, 7.742, 20.705], [4.11, 4.104, 17.246], [3.491, 7.874, 17.057], [7.979, 0.723, 20.707], [5.258, 7.734, 20.899], [6.285, 4.478, 13.812], [5.127, 2.284, 17.178], [0.006, 7.736, 20.905], [4.143, 2.481, 21.186], [6.729, 7.726, 22.29], [6.626, 2.522, 18.599], [1.6, 4.822, 16.736], [1.479, 0.736, 22.295], [8.028, 5.97, 22.66], [9.394, 2.48, 21.189], [9.196, 2.524, 19.104], [5.582, 2.479, 22.714], [2.774, 9.487, 22.665], [0.804, 7.814, 17.185], [0.194, 2.282, 15.95], [7.833, 4.231, 18.566], [0.757, 8.563, 15.046], [7.648, 7.718, 18.605], [0.178, 4.234, 14.148], [1.308, 5.975, 18.918], [7.729, 0.683, 18.571], [2.73, 4.234, 20.701], [2.779, 5.986, 22.656], [2.776, 2.489, 22.663], [9.396, 5.98, 21.188], [3.735, 2.45, 19.068], [6.638, 5.878, 18.922], [9.147, 5.998, 19.064], [9.392, 9.483, 21.192], [6.728, 0.726, 22.292], [8.648, 7.203, 16.914], [5.586, 5.979, 22.711], [4.146, 5.982, 21.183], [6.091, 7.731, 17.227], [0.008, 4.23, 20.903], [6.794, 4.517, 16.748], [9.106, 1.192, 17.2], [1.484, 4.233, 22.29], [4.142, 9.483, 21.19], [5.581, 9.479, 22.718], [2.729, 0.74, 20.708], [3.455, 3.985, 14.219], [4.938, 3.54, 14.099], [6.872, 0.724, 13.833], [9.757, 5.475, 14.051], [3.603, 9.743, 14.055], [9.172, 0.682, 14.494], [9.27, 8.345, 12.962], [4.687, 6.209, 15.464], [1.166, 2.402, 18.312], [4.496, 8.921, 15.091], [0.119, 9.95, 16.338], [6.875, 3.771, 15.254], [8.869, 7.365, 15.433], [3.862, 7.984, 10.915], [9.962, 0.779, 15.835], [8.305, 10.061, 13.923], [2.34, 7.03, 14.831], [9.162, 9.379, 18.809], [7.991, 1.658, 14.449], [10.186, 6.467, 15.192], [0.015, 9.355, 17.817], [9.854, 3.159, 14.969], [6.344, 0.549, 17.003], [2.109, 9.679, 14.371]]}, "run_times": ["melt and quench of 2 cells with the learned potential PET-MAD, 64 runs (168 atoms): 2,757 to 4,748 s each on 4 vCPUs (AMD EPYC, Intel Xeon).", "r²SCAN relaxation, 128 runs (168 atoms): 110 to 756 s each on 16 vCPUs (AMD EPYC, Intel Xeon).", "HSE06 single point, 4 runs (168 atoms): 396 to 638 s each on 16 vCPUs (AMD EPYC, Intel Xeon)."]}